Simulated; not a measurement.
{"formula": "Cd3BeS4", "space_group": "I-42m", "property": "self-trapping of a carrier as a small polaron", "of": {"carrier": "hole"}, "method": {"name": "r²SCAN supercell at one k-point, searched from several distortions in PBEsol, with the carrier's self-interaction avoided by taking its energy from an orbital of the distorted, neutral cell and its forces from a run with a twentieth of it, and corrected for the cell's size", "program": "VASP 6.6.1, with our DFT code for the permittivities, and pydefect 0.10.1 for the correction", "known_error": "In 34 cases in oxides and halides, of which only three were free holes, it agreed with measurement on whether a carrier traps itself."}, "notes": ["The remaining notes are on the crystal's structure and ground state.", "The gap in r²SCAN is typically 20 to 30% too narrow, by our tests."], "caution": "Some of these results are doubtful; see the notes after them.", "structure": {"cell": {"a": 5.634, "c": 11.119}, "sites": [["Cd", "2a", 0, 0, 0], ["Cd", "4d", 0, 0.5, 0.25], ["Be", "2b", 0, 0, 0.5], ["S", "8i", 0.2186, 0.2186, 0.3887]], "relaxed_in": "r²SCAN", "starting_structure": "a calculated one from the Alexandria database"}, "values": {"trapping_energy_eV": 0.0}, "ground_state": {"method": "r²SCAN", "program": "our DFT code", "energy_above_hull_meV_per_atom": 32, "magnetic_order": "none"}, "notes_on_the_results": {"notes": ["The supercell has 48 atoms, and its images lie 10.5 Å apart. In that cell, at one mean-value k-point, away from Γ, VASP relaxed three starting distortions with PBEsol, and then with r²SCAN the lowest that stayed localised and the likeliest that didn't. In r²SCAN, at that k-point, the undistorted cell's highest filled orbital is 82% on S and 17% on Cd, counting only what lies within spheres about the atoms.", "No self-trapped hole was found. Held on a pair of S that were 3.48 Å apart, it costs 0.33 eV more than a free hole at the valence-band top, and is on the verge of spreading out. So the trapping energy is given as 0. A large polaron, wider than the cell, isn't ruled out.", "A starting distortion around a single atom was calculated for S, and for no other element. The valence-band top is mixed with Cd's 4d levels, which r²SCAN puts too high. That favours a free hole, so a hole that would trap itself may have been missed."]}, "run_times": {"this_property": ["Our DFT code, r²SCAN single point (8 atoms, 75 k-points): 5 s on 4 vCPUs (AMD EPYC 9R45).", "Our DFT code, r²SCAN DFPT Γ-point phonons, permittivity and Born charges with their ground state (8 atoms, 5×5×5 k-mesh, further k-points of its own for the field's response): 28 s on 16 vCPUs (AMD EPYC).", "pydefect, finite-size charge corrections, 4 runs: 2 to 4 s each on 4 vCPUs (Intel Xeon), summing to 10 s."]}}